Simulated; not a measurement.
{"formula": "AgGa(SO4)2", "space_group": "C2/m", "property": "electric field gradients and quadrupole couplings", "method": {"name": "r²SCAN", "program": "dft", "known_error": "In our tests on 74 crystals, 83 quadrupole couplings of various elements lay typically 10% from the measured ones, and within 25% four times in five, though small ones can be far off."}, "notes": ["The gradients are for atoms at rest. Vzz is the tensor's principal value of largest size. A coupling is the size of eQVzz/h, for the isotope's tabulated quadrupole moment Q (Stone, IAEA, INDC(NDS)-0833, 2021). A site's number counts its element's sites in the structure's order.", "The remaining notes are on the crystal's structure and ground state.", "r²SCAN puts Cu's and Ag's filled d levels too high, so such a compound's gap is typically 0.8 to 1.5 eV too narrow, and can close."], "caution": "Some of these results are doubtful; see the notes after them.", "structure": {"cell": {"a": 7.945, "b": 5.131, "c": 7.265, "beta": 91.77}, "sites": [["Ag", "2a", 0, 0, 0], ["Ga", "2c", 0, 0, 0.5], ["S", "4i", 0.3608, 0, 0.7129], ["O", "4i", 0.2386, 0, 0.5553], ["O", "4i", 0.2874, 0, 0.8919], ["O", "8j", 0.0291, 0.2645, 0.3056]], "relaxed_in": "r²SCAN", "starting_structure": "a calculated one from the Materials Project"}, "values": {"sites": {"Ag": {"Vzz_1e21_V_per_m2": -5.42, "asymmetry": 0.67}, "Ga": {"Vzz_1e21_V_per_m2": 1.63, "asymmetry": 0.94, "Vzz_axis": "at 88° to its shortest bond (to O)", "isotope": "69Ga", "quadrupole_coupling_size_MHz": 6.74, "highest_NQR_line_MHz": 3.83}, "S": {"Vzz_1e21_V_per_m2": -3.18, "asymmetry": 0.22, "isotope": "33S", "quadrupole_coupling_size_MHz": 5.34, "highest_NQR_line_MHz": 2.69}, "O1": {"Vzz_1e21_V_per_m2": 15.5, "asymmetry": 0.27, "isotope": "17O", "quadrupole_coupling_size_MHz": 9.63, "highest_NQR_line_MHz": 2.85}, "O2": {"Vzz_1e21_V_per_m2": 13.0, "asymmetry": 0.19, "isotope": "17O", "quadrupole_coupling_size_MHz": 8.08, "highest_NQR_line_MHz": 2.4}, "O3": {"Vzz_1e21_V_per_m2": 14.9, "asymmetry": 0.31, "isotope": "17O", "quadrupole_coupling_size_MHz": 9.25, "highest_NQR_line_MHz": 2.73}}}, "ground_state": {"method": "r²SCAN", "program": "dft", "energy_above_hull_meV_per_atom": 0, "magnetic_order": "none"}, "notes_on_the_results": {"notes": ["By Löwdin's projections, Ga's p orbital along the axis of Vzz holds 0.42 electrons, and the two across it 0.41 each on average. These counts move charge from anions to cations, so they compare only between sites with like neighbours, and to about 0.03 electron. In our tests an imbalance of under 0.2 electron followed the gradient poorly.", "Where the asymmetry is near 1, Vzz's sign and axis say little."]}, "run_times": {"this_property": ["r²SCAN single point with electric field gradients (12 atoms, 288 k-points): 11 s on 4 vCPUs (AMD EPYC).", "r²SCAN single point (12 atoms, 288 k-points): 21 s on 4 vCPUs (AMD EPYC).", "Together these used 2.1 vCPU-minutes."]}}